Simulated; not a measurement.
{"formula": "In15SnO24", "space_group": "C2", "property": "relaxed structure and formation energy", "method": {"name": "r²SCAN", "program": "dft", "known_error": "On oxides and halides in our tests, it missed measured formation enthalpies by 0.07 eV per atom and volumes by 1% on average. Its competing phases and elements may have used one too. Put on one zero, their energies agreed within 0.13 meV per atom in nine of ten, but about one magnetic run in fifty ended in another state."}, "notes": ["A learned potential took the relaxation's first steps, and DFT finished it. No distortion of lower symmetry was looked for, except any that an order of spins or orbitals brings, so the crystal may be unstable against one.", "The values with spin–orbit coupling rest on a further run, with no atom moved. All the others leave it out.", "The hull is built from a list of measured and predicted phases of these elements, in the same method. Most of those were relaxed by a learned potential and then loosely by DFT, which in a few left the potential's cell as it was.", "The states at the Fermi level are averaged over about 0.1 eV.", "A label such as In1 counts that element's sites, in the structure's order.", "The relaxed crystal is itself among the listed phases, one from the Materials Project."], "structure": {"cell": {"a": 14.371, "b": 10.167, "c": 10.181, "beta": 134.89}, "sites": [["In", "2a", 0, -0.0001, 0], ["In", "2a", 0, 0.5, 0], ["In", "2b", 0, 0.4339, 0.5], ["In", "4c", 0, 0.7164, 0.2493], ["In", "4c", 0.0017, 0.2166, 0.7517], ["In", "4c", 0.2165, 0.4681, 0.9667], ["In", "4c", 0.2173, 0.9664, 0.466], ["In", "4c", 0.2491, 0.2161, 0.2163], ["In", "4c", 0.2498, 0.7168, 0.2825], ["Sn", "2b", 0, 0.9321, 0.5], ["O", "4c", 0.0916, 0.0797, 0.486], ["O", "4c", 0.0957, 0.5868, 0.7055], ["O", "4c", 0.0957, 0.8491, 0.207], ["O", "4c", 0.098, 0.3488, 0.9885], ["O", "4c", 0.1271, 0.8645, 0.7758], ["O", "4c", 0.1319, 0.0764, 0.9785], ["O", "4c", 0.1317, 0.3537, 0.4774], ["O", "4c", 0.134, 0.5766, 0.2881], ["O", "4c", 0.1346, 0.8147, 0.5212], ["O", "4c", 0.1392, 0.6223, 0.0209], ["O", "4c", 0.1408, 0.1221, 0.2614], ["O", "4c", 0.1411, 0.3136, 0.7597]], "relaxed_in": "r²SCAN", "before_relaxation": {"source": "a calculated one from the Alexandria database", "space_group": "C2", "cell": {"a": 14.569, "b": 10.311, "c": 10.321, "beta": 134.88}, "sites": [["In", "2a", 0, 0, 0], ["In", "2a", 0, 0.5001, 0], ["In", "2b", 0, 0.4338, 0.5], ["In", "4c", 0.0002, 0.7163, 0.2494], ["In", "4c", 0.0016, 0.2168, 0.7517], ["In", "4c", 0.2164, 0.4682, 0.9667], ["In", "4c", 0.2171, 0.9667, 0.4658], ["In", "4c", 0.2491, 0.2161, 0.2161], ["In", "4c", 0.2496, 0.717, 0.2823], ["Sn", "2b", 0, 0.932, 0.5], ["O", "4c", 0.0918, 0.0795, 0.4857], ["O", "4c", 0.0958, 0.5863, 0.706], ["O", "4c", 0.0957, 0.8495, 0.2074], ["O", "4c", 0.0981, 0.3492, 0.9882], ["O", "4c", 0.1276, 0.8636, 0.7764], ["O", "4c", 0.1322, 0.0769, 0.9788], ["O", "4c", 0.1321, 0.3533, 0.4778], ["O", "4c", 0.1344, 0.5771, 0.2885], ["O", "4c", 0.1346, 0.8145, 0.5213], ["O", "4c", 0.1387, 0.6223, 0.0207], ["O", "4c", 0.1402, 0.122, 0.2603], ["O", "4c", 0.1407, 0.3137, 0.759]]}}, "values": {"formation_energy_eV_per_atom": -1.835, "energy_above_hull_meV_per_atom": 5, "cohesive_energy_eV_per_atom": 4.52, "band_gap_eV": 0.0, "states_at_fermi_level_per_eV_per_atom": 0.03, "unenhanced_sommerfeld_coefficient_mJ_per_K2_per_mol_of_atoms": 0.07, "density_g_per_cm3": 7.01, "volume_Å3_per_atom": 13.17, "magnetic_order": "none", "formation_energy_with_spin_orbit_eV_per_atom": -1.832, "band_gap_with_spin_orbit_eV": 0.0, "states_at_fermi_level_with_spin_orbit_per_eV_per_atom": 0.03, "dimensions_of_bonding": 3, "is_polar": true, "nearest_neighbours_Å": {"Sn–O": 2.07, "In–O": 2.13}, "neighbours": {"In1, In2, In3, In4, In5, In6, In7, In8 and In9": "6 O at 2.13 to 2.29 Å", "Sn": "6 O (2 at 2.07, 2 at 2.11 and 2 at 2.15 Å)", "O1, O5 and O9": "1 Sn at 2.07 to 2.15 Å and 3 In at 2.15 to 2.29 Å", "O2, O3, O4, O6, O7, O8, O10, O11 and O12": "4 In at 2.13 to 2.26 Å"}, "shortest_distances_of_other_pairs_Å": {"In–In": 3.35, "In–Sn": 3.37}, "lowest_mixture_of_other_formulas": [{"formula": "In2O3", "space_group": "Ia-3", "share_of_atoms": 0.938, "formation_energy_eV_per_atom": -1.851, "structure_is_from": "the Materials Project"}, {"formula": "SnO2", "space_group": "P4_2/mnm", "share_of_atoms": 0.056, "formation_energy_eV_per_atom": -1.869, "structure_is_from": "the Materials Project"}, {"formula": "Sn", "share_of_atoms": 0.006}], "energy_above_that_mixture_meV_per_atom": 5}, "notes_on_the_results": {"notes": ["Through its 6 O, each In shares edges with 5 to 6 In and 0 to 1 Sn, and corners with 5 to 6 In (In–O–In 122 to 126°) and 0 to 1 Sn. Through its 6 O, Sn shares edges with 6 In, and corners with 6 In.", "The formation energy is relative to tetragonal In, grey Sn and O₂ molecules.", "Another structure of this formula, one from the Materials Project in space group R-3, lies 2 meV per atom below the crystal, which counts as a tie, and has nearly the same volume.", "No moments survive from a start with parallel spins.", "Its Fermi level lies about 1.7 eV above a gap of about 1.5 eV, with 1 electron between them for every 40 atoms."]}, "run_times": {"relaxation_and_ground_state": ["The learned potential PET-MAD, first guess at the structure, which DFT may not use (40 atoms): 26 s on 4 vCPUs (AMD EPYC).", "r²SCAN single point, 5 runs (40 atoms): from 11 s (32 k-points, light settings) to 2.2 min (192 k-points, spin-polarised) on 16 vCPUs, summing to 4.1 min.", "r²SCAN relaxation (40 atoms, 72 k-points, 5 steps): 38 s on 16 vCPUs (AMD EPYC).", "r²SCAN single point with band energies (40 atoms, 105 k-points, bands at 149 k-points): 2.0 min on 16 vCPUs (AMD EPYC).", "r²SCAN single point with density of states (40 atoms, 32 k-points, 256-point k-mesh for the density of states): 41 s on 16 vCPUs (AMD EPYC).", "r²SCAN+SOC single point with density of states (40 atoms, 32 k-points, 256-point k-mesh for the density of states): 2.5 min on 16 vCPUs (AMD EPYC).", "Together these used 2.7 vCPU-hours."]}}